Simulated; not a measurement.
{"formula": "TaSe2", "space_group": "Fmm2", "property": "a calculation that gave no result", "of": {"calculation": "magnetocrystalline anisotropy", "settings": {"functional": "r2SCAN", "self-consistent": false}}, "method": {"name": "magnetocrystalline anisotropy, for the crystal as relaxed in r²SCAN+rVV10", "program": "dft"}, "notes": ["The remaining notes are on the crystal's structure and ground state.", "The magnetic orders were compared without spin–orbit coupling, which is strong on Ta, and can change which is lowest.", "r²SCAN+rVV10 can choose the wrong magnetic order, or give one to a crystal that really has none."], "caution": "The crystal's structure or ground state is in some doubt; see the notes after the results.", "structure": {"cell": {"a": 3.463, "b": 13.163, "c": 5.955}, "sites": [["Ta", "4a", 0, 0, 0], ["Se", "8c", 0, 0.1266, 0.3329]], "relaxed_in": "r²SCAN+rVV10", "starting_structure": "a calculated one from the Open Quantum Materials Database"}, "ground_state": {"method": "r²SCAN+rVV10", "program": "dft", "energy_above_hull_meV_per_atom": 0, "magnetic_order": "antiferromagnetic"}, "notes_on_the_results": {"notes": ["The anisotropy is not settled, since the spins' response to spin–orbit coupling could not be solved in second variation. Self-consistent runs, which don't need that response, weren't made.", "The remaining notes are on the crystal's structure and ground state.", "The crystal's relaxation moved far from the starting structure.", "The crystal's relaxation began in space group Cmm2 with 6 atoms in the primitive cell, and ended within 0.03 Å of the higher symmetry of space group Fmm2.", "Calculated moments can open a gap as narrow as this crystal's in one that is really a metal, as r²SCAN's do in TaSe₂, though a real gap may also be wider."]}, "run_times": {"this_calculation": ["r²SCAN single point with force-theorem magnetic anisotropy, stopped by an error (12 atoms, 81 k-points, spin-polarised): 65 s on 16 vCPUs (AMD EPYC).", "r²SCAN single point (12 atoms, 81 k-points, spin-polarised): 59 s on 4 vCPUs (AMD EPYC).", "pymatgen, Ewald sums of magnetic dipoles: 2 s on 4 vCPUs (Intel Xeon).", "Together these used 21 vCPU-minutes."]}}